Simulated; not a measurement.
{"formula": "YSbSe3", "space_group": "P2_1/m", "property": "Bader charges", "method": {"name": "r²SCAN+rVV10, with Bader's analysis of the density", "program": "our DFT code", "known_error": "In our tests on over 100 crystals, our DFT code's and VASP's mean charges of an element differed by 0.01 e in the median, and by about 0.3 e at most, in perchlorates, where our DFT code's match a calculation with all the electrons."}, "notes": ["Sites are numbered by element in the order of the structure's list, and are given only where an element's atoms differ by 0.05 e or more.", "A Bader charge is not an oxidation state: in a salt it's usually smaller, and in an alloy it also counts how the atoms share the space.", "Our own script averages the atoms' charges, and gives any maximum of the density on a bond between two like atoms of a non-metal or metalloid to those atoms.", "The values leave out spin–orbit coupling.", "The remaining notes are on the crystal's structure and ground state.", "Without spin–orbit coupling, a narrow gap in r²SCAN+rVV10 of a compound of Sb, Te, Hg or Tl can be too wide as well as too narrow."], "structure": {"cell": {"a": 7.237, "b": 4.044, "c": 9.69, "beta": 90.37}, "sites": [["Y", "2e", 0.0745, 0.25, 0.1839], ["Sb", "2e", 0.4128, 0.25, 0.7979], ["Se", "2e", 0.1, 0.25, 0.6569], ["Se", "2e", 0.4211, 0.25, 0.3424], ["Se", "2e", 0.7718, 0.25, 0.9921]], "relaxed_in": "r²SCAN+rVV10", "starting_structure": "a calculated one from the Alexandria database"}, "values": {"mean_charges_e": {"Y": 1.94, "Sb": 1.03, "Se": -0.99}, "charges_of_unlike_sites_e": {"Se1": -0.99, "Se2": -0.78, "Se3": -1.2}, "mean_basin_volumes_Å3": {"Y": 15.4, "Sb": 23.1, "Se": 34.4}}, "ground_state": {"method": "r²SCAN+rVV10", "program": "our DFT code", "energy_above_hull_meV_per_atom": 30, "magnetic_order": "none"}, "run_times": {"this_property": ["Our DFT code, r²SCAN+rVV10 single point with Bader charges (10 atoms, 140 k-points): 11 s on 16 vCPUs (AMD EPYC)."]}}